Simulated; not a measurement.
{"formula": "Pd3Ag2Au4", "space_group": "C2/m", "property": "optical response and colour of a metal", "method": {"name": "r²SCAN", "program": "dft", "known_error": "In our tests on 21 metals, its reflectance near 633 nm missed the measured one by 4 percentage points in the median, but by 19 to 28 in copper, TiN and AuAl₂, and in an earlier test by 38 in VN."}, "notes": ["The spectrum is that of independent particles, without local fields or spin–orbit coupling. The free electrons' damping isn't calculated, but taken as 0.1 eV. The transitions between bands are smeared by 0.1 eV, and their lifetimes, which would smooth peaks and dips, are left out.", "A reflectance is a flat surface's at normal incidence, and the colour is that of its mirror reflection in daylight. They and ε are means over polarisations. The film is free-standing and has that mean ε, and the sunlight is AM1.5G. The sphere is far smaller than the wavelength, and a value for a range is a mean over photon energy.", "r²SCAN puts the filled d bands of Ag and Au too high, so any transitions from them begin too low, in a true metal by some tenths of an eV.", "The lowest plasmon is taken as the first energy at which ε₁ rises through zero with an ε₂ under 2, or under 5 if that zero is sharp."], "structure": {"cell": {"a": 9.001, "b": 4.063, "c": 8.557, "beta": 108.21}, "sites": [["Pd", "2a", 0, 0, 0], ["Pd", "4i", 0.3354, 0, 0.4451], ["Ag", "4i", 0.3305, 0, 0.7744], ["Au", "4i", 0.0044, 0, 0.3362], ["Au", "4i", 0.3347, 0, 0.1111]], "relaxed_in": "r²SCAN", "starting_structure": "a calculated one from the Alexandria database"}, "values": {"unscreened_plasma_energy_of_free_electrons_eV": 5.78, "least_unscreened_plasma_energy_over_polarisations_eV": 5.38, "polarisation_of_plasmon_and_onset": "in the direction in which the crystal conducts best", "lowest_plasmon_eV": null, "interband_onset_eV": null, "reflectance_percent": {"450 nm": 51, "550 nm": 56, "633 nm": 60, "650 nm": 61}, "permittivity_at_633_nm": {"ε1": -6.8, "ε2": 15}, "interband_ε2": {"0.5 eV": 52, "0.75 eV": 18, "1 eV": 16, "1.25 eV": 18, "1.5 eV": 18, "2 eV": 15, "3 eV": 10, "5 eV": 4.7}, "plasmonic_quality_−ε1/ε2_at_633_nm": 0.44, "colour_CIELAB": {"L*": 80, "a*": 1, "b*": 5, "C*": 5}, "sunlight_absorbed_by_an_opaque_piece_percent": 35, "daylight_through_a_10_nm_film_percent": 31, "width_of_hyperbolic_range_eV": 0.0, "absorption_of_a_small_sphere_in_water_um2_per_um3": {"400 to 700 nm": 21, "700 to 1350 nm": 5.9}, "mean_interband_ε2_from_800_to_2500_nm": 20}, "ground_state": {"method": "r²SCAN", "program": "dft", "energy_above_hull_meV_per_atom": 3, "magnetic_order": "none"}, "notes_on_the_results": {"notes": ["The free electrons' plasma energy is 5.78 eV (6.2 at 8° from c, 5.7 nearly perpendicular to the bc plane and 5.4 along b). The plasmon is given for light polarised in the direction in which the crystal conducts best. That polarisation's ε₁ first rises through zero at 6.22 eV, but with an ε₂ of 3.8 that is too damped to count as a plasmon. With such a loss a zero counts only if its width is under a fifth of its energy, and this one's width is more than that energy. That polarisation has no plasmon up to 24 eV.", "For light polarised in the direction in which the crystal conducts best, the ε₂ of the transitions between bands is already over 1 at 0.3 eV, the lowest energy that is looked at, so no onset is given.", "At 633 nm, depending on the polarisation, the reflectance runs from 58 to 61%, a contrast of 4 points by the unrounded values.", "The absorption of a small sphere of it in water has no strong, clear peak between 0.5 and 5 eV, but rises to 91 μm² per μm³ by 5 eV. The sphere's plasmon needs ε₁ near −3.5 and a small ε₂.", "From 5.79 eV to 6.25 eV, ε₁ is negative for one polarisation and positive for another. But to count as hyperbolic it has to be larger in size than ε₂ in both, and no such range is 0.05 eV wide. Within that stretch it comes nearest at 5.93 eV, where ε is −0.14 + 3.8i nearly perpendicular to the ab plane and 0.15 + 4.0i at 5° from a."]}, "run_times": {"this_property": ["r²SCAN single point with independent-particle optics (9 atoms, 480 k-points, 240-point k-mesh for the optics, 146 bands, k·p interpolation between the k-points): 62 s on 16 vCPUs (AMD EPYC)."]}}